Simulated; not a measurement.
{"formula": "Pt2TeS6", "space_group": "P-31m", "property": "Bader charges", "method": {"name": "r²SCAN+rVV10, with Bader's analysis of the density", "program": "our DFT code", "known_error": "In our tests on over 100 crystals, our DFT code's and VASP's mean charges of an element differed by 0.01 e in the median, and by about 0.3 e at most, in perchlorates, where our DFT code's match a calculation with all the electrons."}, "notes": ["A Bader charge is not an oxidation state: in a salt it's usually smaller, and in an alloy it also counts how the atoms share the space.", "Our own script averages the atoms' charges, and gives any maximum of the density on a bond between two like atoms of a non-metal or metalloid to those atoms.", "Electrons between the atoms, as in an electride, count as an atom's unless the density has a maximum there.", "The values leave out spin–orbit coupling."], "caution": "The crystal's structure or ground state is in some doubt; see the notes after the results.", "values": {"mean_charges_e": {"Pt": 0.52, "Te": 1.28, "S": -0.39}, "mean_basin_volumes_Å3": {"Pt": 15.9, "Te": 18.9, "S": 23.3}}, "structure": {"cell": {"a": 6.214, "c": 5.688}, "sites": [["Pt", "2c", "1/3", "2/3", 0], ["Te", "1a", 0, 0, 0], ["S", "6k", 0.362, 0, 0.2398]], "relaxed_in": "r²SCAN+rVV10", "starting_structure": "a calculated one from the Alexandria database"}, "ground_state": {"method": "r²SCAN+rVV10", "program": "our DFT code", "energy_above_hull_meV_per_atom": 97, "magnetic_order": "none"}, "notes_on_the_results": {"notes": ["The remaining notes are on the crystal's structure and ground state.", "The ground state's bands, in r²SCAN+rVV10, touch or overlap only slightly, and that functional can close a real gap."]}, "run_times": {"this_property": ["Our DFT code, r²SCAN+rVV10 single point with Bader charges (9 atoms, 576 k-points): 9 s on 16 vCPUs (AMD EPYC)."]}}